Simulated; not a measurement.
{"formula": "CaSi2O5", "space_group": "C2/c", "property": "the elastic constants, and the bulk, shear and Young's moduli", "method": {"name": "small strains, starting from the crystal as relaxed in revPBE+D3", "program": "our DFT code", "run_in": "revPBE+D3", "as_run": ["Our DFT code strained the relaxed crystal, in revPBE+D3."], "by_quantity": ["bulk modulus: revPBE+D3, Hill's mean"], "in_general": "The cell is strained slightly along each independent direction, its atoms are relaxed, and the elastic constants are read from the stresses, in the ground state's own method and magnetic order. The moduli are Hill's means for a dense polycrystal at 0 K. They say how a perfect crystal gives at first, and nothing of when it yields or breaks. Our DFT code, VASP or ABINIT gives the forces and stresses, and our own scripts fit the constants to them. Outside our DFT code they also relax the atoms, and they correct VASP's stress for its cutoff."}, "notes": ["Our DFT code strained the relaxed crystal, in revPBE+D3."], "caution": "Some of these results are doubtful; see the notes after them.", "structure": {"cell": {"a": 6.35, "b": 8.423, "c": 6.567, "beta": 113.05}, "sites": [["Ca", "4e", 0, 0.3301, 0.25], ["Si", "4a", 0, 0, 0], ["Si", "4e", 0, 0.686, 0.25], ["O", "4e", 0, 0.0609, 0.25], ["O", "8f", 0.0986, 0.2002, 0.604], ["O", "8f", 0.1964, 0.433, 0.917]], "relaxed_in": "revPBE+D3", "starting_structure": "a guess that was made from an entry of the Crystallography Open Database, and that a learned potential may have relaxed"}, "values": {"bulk_modulus_in_GPa": 167, "shear_modulus_in_GPa": 63, "Young's_modulus_in_GPa": 169}, "notes_on_the_results": {"notes": ["Elastic constants in GPa (atoms relaxed under strains of about 1%, x along a and y in the plane of a and b): C₁₁ = 259, C₁₂ = 83.5, C₁₃ = 87.4, C₂₂ = 384, C₂₃ = 107, C₃₃ = 357, C₄₄ = 21.9, C₅₅ = 110, C₆₆ = 89.0, C₁₅ = 48.8, C₂₅ = 9.5, C₃₅ = −8.6, C₄₆ = 31.7.", "A polycrystal, by Hill's mean: bulk modulus 167 GPa, shear modulus 63.3 GPa, Young's modulus 169 GPa, Poisson's ratio 0.33. The crystal is so anisotropic that the mean is only a rough guide, since Reuss's and Voigt's bounds put the shear modulus between 34.2 and 92.3 GPa."]}, "run_times": {"this_calculation": ["Our DFT code, revPBE+D3 relaxation in a fixed cell for the elastic constants, 9 runs (16 atoms, 120 k-points): from 3 s (1 step) to 26 s (5 steps) on 16 vCPUs, summing to 1.9 min."]}}